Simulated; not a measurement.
{"formula": "MnV2Se4", "space_group": "C2/m", "property": "surface energy and band edges", "of": {"face": "(2 0 -1)", "terminations": ["Se, with VSe at 0.42 Å beneath it as cut", "Se, with VSe at 0.46 Å beneath it as cut"]}, "method": {"name": "r²SCAN on a slab, with HSE06 for the band edges that are marked so", "program": "dft", "known_error": "Magnets with a gap are untested, and on ten faces of other crystals ionisation energies were on average 0.8 eV too low in r²SCAN and 0.4 eV off in HSE06, and up to 1.7 and 1.1 too low."}, "notes": ["The slab was started in the crystal's magnetic order, and no other was tried at the face.", "The moments are sizes, for each element's outermost atoms, however deep those lie. Each is within a sphere whose radius is about 0.4 of its atom's shortest bond, so a change in that bond at the face changes the value by that alone.", "The cut breaks 7.8 V–Se (2.64 to 2.68 Å) bonds per nm², for the two new faces together.", "The slab's two sides differ, so its energy and stress are their means, and any pair of numbers is in the order of the terminations.", "The slab's atoms weren't shaken in DFT, so any distortion that orders the orbitals at the face may have been missed. In our tests with a U on six faces whose ions have a choice of orbitals, shaking lowered two surface energies, by 12 and 23%.", "The slab is bare and stoichiometric. A learned potential (PET-OMat) chose its cut and starting positions, from which r²SCAN relaxed it, with its middle held. A reconstruction may have been missed.", "The remaining notes are on the crystal's structure and ground state.", "r²SCAN can choose the wrong magnetic order, or give one to a crystal that really has none."], "caution": "Some of these results are doubtful; see the notes after them.", "structure": {"cell": {"a": 13.545, "b": 3.687, "c": 6.245, "beta": 115.35}, "sites": [["Mn", "2a", 0, 0, 0], ["V", "4i", 0.2548, 0, 0.2949], ["Se", "4i", 0.1199, 0, 0.4633], ["Se", "4i", 0.3588, 0, 0.0167]], "relaxed_in": "r²SCAN", "starting_structure": "a calculated one from the Open Quantum Materials Database", "slab": {"atoms": 42, "thickness_A": 16.4, "surface_cell": {"a": 3.69, "b": 13.95, "gamma": 90.0}}}, "values": {"mean_surface_energy_J_per_m2": 0.32, "ionisation_energy_eV": [5.36, 5.31], "electron_affinity_eV": [4.83, 4.77], "ionisation_energy_hse06_eV": [5.69, 5.66], "electron_affinity_hse06_eV": [4.52, 4.49], "mean_tensile_surface_stress_averaged_over_directions_N_per_m": 1.1, "outer_atoms_move_out_from_slab_middle_A": [{"Se": 0.06}, {"Se": 0.06}], "moment_within_spheres_of_topmost_atoms_μB": [{"V": 1.69, "Mn": 4.33}, {"V": 1.65, "Mn": 4.32}], "their_moment_within_spheres_in_the_crystal_μB": [{"V": 1.85, "Mn": 4.28}, {"V": 1.87, "Mn": 4.28}]}, "ground_state": {"method": "r²SCAN", "program": "dft", "energy_above_hull_meV_per_atom": 1, "magnetic_order": "antiferromagnetic"}, "notes_on_the_results": {"notes": ["In HSE06 the crystal and the slab may have their open shells in different states, so its band edges are less sure.", "The remaining notes are on the crystal's structure and ground state.", "In its magnetic order, a distortion shifts atoms by up to 0.02 Å, which is averaged out in the structure that is given.", "Without a U, the gap in r²SCAN of a compound with moments on an open d shell can be several times too narrow."]}, "run_times": {"this_property": ["The learned potential PET-OMat, first guess at the structure, which DFT may not use (14 atoms): 22 s on 4 vCPUs (Intel Xeon).", "The learned potential PET-OMat, screening and relaxations of candidate slabs (at most 96 atoms, 14 faces): 3.9 min on 16 vCPUs (AMD EPYC).", "r²SCAN single point, 5 runs (spin-polarised): from 18 s (28 atoms, 10 k-points, cell with vacuum) to 1.9 min (42 atoms, 24 k-points, cell with vacuum) on 16 vCPUs (AMD EPYC), summing to 4.2 min.", "r²SCAN relaxation in a fixed cell, 2 runs (12 k-points, spin-polarised, cell with vacuum): 31 s (28 atoms, 5 steps) and 2.1 min (42 atoms, 7 steps) on 16 vCPUs (AMD EPYC).", "r²SCAN single point with band energies, 2 runs (spin-polarised): 17 s (14 atoms, 72 k-points, bands at 1 k-point) and 2.1 min (42 atoms, 24 k-points, bands at 21 k-points, cell with vacuum) on 16 vCPUs (AMD EPYC).", "r²SCAN single point with band energies (14 atoms, 30 k-points, bands at 1 k-point, spin-polarised): 26 s on 4 vCPUs (AMD EPYC).", "HSE06 single point with band energies, 2 runs (14 atoms, 30 k-points, bands at 7 k-points, spin-polarised): 96 s to 2.1 min each on 16 vCPUs (AMD EPYC).", "PBEsol+U single point, 6 runs (14 atoms, 8 k-points, spin-polarised): 8 to 19 s each on 4 vCPUs (AMD EPYC), summing to 82 s.", "PBEsol+U search for the lowest filling of the orbitals (14 atoms, 8 k-points, spin-polarised, light settings): 3.6 min on 4 vCPUs (AMD EPYC).", "HSE06 single point (28 atoms, 10 k-points, spin-polarised, cell with vacuum): 11 min on 16 vCPUs (AMD EPYC).", "Together these used 7.8 vCPU-hours."]}}